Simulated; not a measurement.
{"formula": "YAgSe2", "space_group": "P-42_1m", "property": "Raman spectrum", "method": {"name": "harmonic modes at Γ, from force constants, Born charges and Raman tensors by perturbation theory in r²SCAN, with Placzek's formula for a powder's areas at 532 nm and 300 K, off resonance", "program": "The DFT code, with our own scripts for the modes, their symmetries and their areas", "known_error": "In our tests on 40 insulators, half of 110 measured Raman lines were met within 1.4%, and nine in ten within 7%; the line of largest area was the one that is measured strongest in 8 of 10 crystals (whose spectra we took from memory), and no efficiency was set against a measured one."}, "notes": ["Strongest means of largest area. Widths aren't calculated, and a narrow line may stand taller.", "Only a few kinds of bond are examined in naming a mode's motion, so it may also stretch others.", "Stability away from Γ wasn't calculated.", "The remaining notes are on the crystal's structure and ground state.", "r²SCAN puts Cu's and Ag's filled d levels too high, so such a compound's gap is typically 0.6 to 1.1 eV too narrow, and can close."], "caution": "Some of these results are doubtful; see the notes after them.", "structure": {"cell": {"a": 6.781, "c": 4.281}, "sites": [["Ag", "2a", 0, 0, 0], ["Y", "2c", 0, 0.5, 0.2171], ["Se", "4e", 0.2015, 0.7015, 0.7245]], "relaxed_in": "r²SCAN", "starting_structure": "a calculated one from the Alexandria database"}, "values": {"lines_allowed_by_symmetry": 14, "strongest_line_cm-1": 160, "strongest_line_percent_of_area": 21, "strongest_line_efficiency_1e-9_per_cm_per_sr": 480, "total_efficiency_1e-9_per_cm_per_sr": 2300, "lines": [{"frequency_cm-1": 37, "symmetry": "B1", "area_percent_of_strongest": null, "kinetic_energy_and_motion": "Ag 87%"}, {"frequency_cm-1": 59, "symmetry": "E", "area_percent_of_strongest": 99, "kinetic_energy_and_motion": "Ag 51%, Y 25%, Se 23%"}, {"frequency_cm-1": 74, "symmetry": "A1", "area_percent_of_strongest": "<1", "kinetic_energy_and_motion": "Y 62%, Se 38%"}, {"frequency_cm-1": 76, "symmetry": "B2", "area_percent_of_strongest": 28, "kinetic_energy_and_motion": "Ag 68%, Y 18%"}, {"frequency_cm-1": 79, "symmetry": "E", "area_percent_of_strongest": "<1", "kinetic_energy_and_motion": "Ag 76%, Se 16%"}, {"frequency_cm-1": 104, "symmetry": "B1", "area_percent_of_strongest": 3, "kinetic_energy_and_motion": "Se 87%; stretches Ag–Se"}, {"frequency_cm-1": 138, "symmetry": "E", "area_percent_of_strongest": 78, "kinetic_energy_and_motion": "Se 65%, Y 30%"}, {"frequency_cm-1": 141, "symmetry": "E", "area_percent_of_strongest": 27, "kinetic_energy_and_motion": "Se 67%, Ag 23%; stretches Ag–Se"}, {"frequency_cm-1": 147, "symmetry": "B2", "area_percent_of_strongest": 2, "kinetic_energy_and_motion": "Y 56%, Se 43%; stretches Y–Se"}, {"frequency_cm-1": 160, "symmetry": "A1", "area_percent_of_strongest": 100, "kinetic_energy_and_motion": "Se 70%, Y 30%; stretches Y–Se"}, {"frequency_cm-1": 167, "symmetry": "A1", "area_percent_of_strongest": 99, "kinetic_energy_and_motion": "Se 92%; stretches Y–Se"}, {"frequency_cm-1": 168, "symmetry": "E", "area_percent_of_strongest": 9, "kinetic_energy_and_motion": "Y 62%, Se 27%; stretches Y–Se"}, {"frequency_cm-1": 179, "symmetry": "E", "area_percent_of_strongest": 29, "kinetic_energy_and_motion": "Se 57%, Y 40%; stretches Y–Se"}, {"frequency_cm-1": 197, "symmetry": "B2", "area_percent_of_strongest": 3, "kinetic_energy_and_motion": "Se 99%; stretches Y–Se"}], "optical_modes_by_where_symmetry_allows_them": {"Raman": "3A1 + 2B1", "Raman and infrared": "3B2 + 6E", "neither Raman nor infrared": "A2"}, "mean_electronic_permittivity": 7.84}, "ground_state": {"method": "r²SCAN", "program": "dft", "energy_above_hull_meV_per_atom": 0, "magnetic_order": "none"}, "notes_on_the_results": {"notes": ["Its lines under 50 cm⁻¹ aren't counted among the strongest, in the shares or in the efficiencies. They lie close to the laser's own line, and their areas go nearly as the inverse square of an unsure frequency. As calculated, and in percent of the strongest line above 50 cm⁻¹, the area is 20 at 37 cm⁻¹.", "The line at 59 cm⁻¹ is 99% as strong as the strongest, so a small error could make them change places.", "In the vibration at 160 cm⁻¹, with the largest move of an atom taken as 0.1 Å, the first-order changes of length include −0.08 to +0.16 Å for Y–Se (2.86 to 2.91 Å long, and changing most at 2.86).", "With a least direct gap of only 1.36 eV in r²SCAN, the Raman strengths are rough, and in our test a gap of 1.2 eV gave ZnO the wrong strongest line. They grow fast as a gap narrows, so any error in the gap shows in them, and a laser of 2.33 eV that is near the real gap, or above it, gives other strengths, by resonance.", "Polar modes are given at their transverse frequencies, with only the Raman area that is scattered within about 15 cm⁻¹ of those. Their longitudinal and oblique waves scatter at other frequencies, up to 227 cm⁻¹, and are left out of the lines, the total and the shares."]}, "run_times": {"this_property": ["r²SCAN DFPT Γ-point phonons, permittivity and Born charges with their ground state (8 atoms, 128 k-points, further k-points of its own for the field's response): 60 s on 16 vCPUs (Intel Xeon).", "r²SCAN DFPT Raman tensors and χ⁽²⁾ with their ground state (8 atoms, 96 k-points, 360-point k-mesh for the density and further k-points of its own for the field's response): 1.7 min on 16 vCPUs (AMD EPYC).", "Together these used 44 vCPU-minutes."]}}